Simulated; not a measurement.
{"formula": "LiBr", "space_group": "Fm-3m", "property": "an insulator's gap by self-consistent GW, with excitons in the screening", "method": {"name": "QSGW with the vertex, starting from the crystal as relaxed in r²SCAN", "program": "VASP 6.6.1; our DFT code", "as_run": ["QSGW with the vertex, by VASP on top of our DFT code's G₀W₀, on the structure that r²SCAN relaxed in our DFT code, without spin–orbit coupling or phonons. Starting from HSE06, the levels and orbitals are iterated in both G and the screening, first plainly and then with the attraction between electrons and holes in the screening."], "by_quantity": ["band gap, least direct gap: QSGW with the vertex"], "in_general": "Quasiparticle self-consistent GW, with a vertex that adds the attraction between electrons and holes to its screening, and so removes most of plain QSGW's excess. A like method missed measured gaps by 0.3 eV on average over 101 crystals (Großmann and colleagues, 2025). Spin–orbit coupling and phonons, which both narrow gaps, are left out. Our DFT code calculates the first step and VASP the further cycles. Our own scripts extrapolate the first step in plane waves and k-points, add the cycles' change, corrected for their coarse mesh, and interpolate onto denser bands.", "caveats": ["The vertex's step is from 27 k-points, with 4 filled bands and 54 empty ones. The numerical error is about ±0.16 eV, its largest part from the vertex's bands and cycles."]}, "notes": ["QSGW with the vertex, by VASP on top of our DFT code's G₀W₀, on the structure that r²SCAN relaxed in our DFT code, without spin–orbit coupling or phonons. Starting from HSE06, the levels and orbitals are iterated in both G and the screening, first plainly and then with the attraction between electrons and holes in the screening.", "The attraction between electrons and holes makes the electrons screen more strongly, and that is what narrows the gap."], "caution": "Some of these results are doubtful; see the notes after them.", "structure": {"cell": {"a": 5.481}, "sites": [["Li", "4a", 0, 0, 0], ["Br", "4b", 0.5, 0.5, 0.5]], "relaxed_in": "r²SCAN", "starting_structure": "a measured one from the Crystallography Open Database"}, "values": {"band_gap_by_QSGW_with_the_vertex_in_eV": 7.89, "least_direct_gap_by_QSGW_with_the_vertex_in_eV": 7.89}, "notes_on_the_results": {"notes": ["Band gap by QSGW with the vertex: 7.89 eV, direct, at Γ. Other k-points, in another valley or along a flat band, lie so near an edge in energy that whether the gap is direct is too close to tell.", "Between the two edge states HSE06 gives a gap of 6.21 eV, one step of GW from it gives 7.89, QSGW gives 8.65 and QSGW with the vertex gives 7.89."], "on_the_method": {"uncertainty_of_the_calculation": {"band gap": "0.16 eV"}}}, "run_times": {"this_calculation": ["Our DFT code, G₀W₀@HSE06 quasiparticle energies with their ground state, 2 runs (2 atoms, 98 bands, 100 eV screening cutoff): 9 s (4×4×4 k-mesh) and 16 s (128 k-points) on 4 vCPUs (Intel Xeon).", "Our DFT code, G₀W₀@r²SCAN quasiparticle energies with their ground state, 4 runs (2 atoms, 2×2×2 k-mesh): from 3 s (98 bands, 100 eV screening cutoff) to 74 s (1,383 bands, 600 eV screening cutoff) on 4 vCPUs (Intel Xeon), summing to 1.9 min.", "Our DFT code, r²SCAN single point with band energies, 2 runs (2 atoms, 6×6×6 k-mesh): 1 s (bands at 9 k-points) and 1 s (bands at 3 k-points) on 4 vCPUs (Intel Xeon)."]}}